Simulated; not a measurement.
{"formula": "Mn5Co", "space_group": "P4/mmm", "property": "relaxed structure and formation energy", "method": {"name": "r²SCAN", "program": "dft", "known_error": "On magnetic metals in our tests, it missed measured formation enthalpies by 0.08 eV per atom and volumes by 2% on average. Its competing phases and elements may have used any of our builds. Put on one zero, their energies agreed within 0.13 meV per atom in nine of ten, but about one magnetic run in fifty ended in another state."}, "notes": ["A learned potential took the relaxation's first steps, and DFT finished it. No distortion of lower symmetry was looked for, except any that an order of spins or orbitals brings, so the crystal may be unstable against one.", "The hull is built from a list of measured and predicted phases of these elements, in the same method. Most of those were relaxed by a learned potential and then loosely by DFT, which in a few left the potential's cell as it was.", "In our tests the cohesive energies of 22 transition metals missed by 0.4 eV per atom on average, and a compound carries its elements' errors in proportion.", "The states at the Fermi level are averaged over about 0.1 eV.", "A label such as Mn1 counts that element's sites, in the structure's order.", "The formation energy is relative to antiferromagnetic δ-Mn (lower in r²SCAN than its usual form) and ferromagnetic fcc Co (lower in r²SCAN than its usual form).", "r²SCAN puts the magnetic metals Cr, Fe and Co too low in energy beside many of their compounds, so one that has been made can seem unstable, most of all where that element is among its competing phases. In our tests, the formation energies of CoSb, Co₂P, Zr₂Co, HfCo₂, FeGe, FeSi and Cr₃Si lay about 0.1 to 0.2 eV per atom above measured ones, but those of Pt's alloys with Cr or Fe (CrPt₃, FePt, FePt₃ and Fe₃Pt) lay about as far below.", "r²SCAN can give a metal moments that are too large, or that the real one lacks, and can choose the wrong order.", "r²SCAN's large moments on Mn made several metals' volumes over 5% too large in our tests."], "caution": "Some of these results are doubtful; see the notes after them.", "structure": {"cell": {"a": 2.948, "c": 9.433}, "sites": [["Mn", "1a", 0, 0, 0], ["Mn", "2g", 0, 0, 0.353], ["Mn", "2h", 0.5, 0.5, 0.1869], ["Co", "1d", 0.5, 0.5, 0.5]], "relaxed_in": "r²SCAN", "before_relaxation": {"source": "a calculated one from the Alexandria database", "space_group": "P4/mmm", "cell": {"a": 2.516, "c": 10.529}, "sites": [["Mn", "1a", 0, 0, 0], ["Mn", "2g", 0, 0, 0.3361], ["Mn", "2h", 0.5, 0.5, 0.167], ["Co", "1d", 0.5, 0.5, 0.5]]}}, "values": {"formation_energy_eV_per_atom": -0.101, "energy_above_hull_meV_per_atom": 12, "cohesive_energy_eV_per_atom": 3.58, "band_gap_eV": 0.0, "states_at_fermi_level_per_eV_per_atom": 0.53, "unenhanced_sommerfeld_coefficient_mJ_per_K2_per_mol_of_atoms": 1.24, "density_g_per_cm3": 6.76, "volume_Å3_per_atom": 13.67, "magnetic_order": "ferrimagnetic", "kind_of_order_is_decided_in_this_method": true, "net_moment_μB_per_formula_unit": 4.66, "dimensions_of_bonding": 3, "is_polar": false, "nearest_neighbours_Å": {"Mn–Co": 2.5, "Mn–Mn": 2.61}, "neighbours": {"Mn1": "12 Mn (8 at 2.73 and 4 at 2.95 Å)", "Mn2": "4 Co at 2.50 Å and 9 Mn (4 at 2.61, 1 at 2.77 and 4 at 2.95 Å)", "Mn3": "12 Mn (4 at 2.61, 4 at 2.73 and 4 at 2.95 Å) and 1 Co at 2.95 Å", "Co": "10 Mn (8 at 2.50 and 2 at 2.95 Å) and 4 Co at 2.95 Å"}, "lowest_mixture_of_other_formulas": [{"formula": "Mn2Co", "space_group": "I4/mmm", "share_of_atoms": 0.5, "formation_energy_eV_per_atom": -0.227, "structure_is_from": "our own calculations"}, {"formula": "Mn", "share_of_atoms": 0.5}], "energy_above_that_mixture_meV_per_atom": 12}, "notes_on_the_results": {"notes": ["The crystal's relaxation moved far from the starting structure.", "Another structure of this formula, one from Alexandria in space group Cmmm, lies 45 meV per atom above the crystal."]}, "run_times": {"relaxation_and_ground_state": ["The learned potential PET-OMat, first guess at the structure, which DFT may not use (6 atoms): 10 s on 4 vCPUs (AMD EPYC).", "r²SCAN single point, 2 runs (6 atoms, spin-polarised): 2.0 min (243 k-points) and 2.5 min (484 k-points, light settings) on 4 vCPUs (Intel Xeon).", "r²SCAN relaxation, 6 runs (spin-polarised): from 15 s (6 atoms, 1,024 k-points, 6 steps) to 57 s (12 atoms, 216 k-points, 12 steps) on 16 vCPUs, summing to 2.4 min.", "r²SCAN relaxation, 2 runs (6 atoms, 432 k-points, spin-polarised, 7 steps): 22 to 26 s each on 4 vCPUs (Intel Xeon).", "r²SCAN single point, 50 runs (spin-polarised): from 6 s (6 atoms, 384 k-points, light settings) to 20 s (12 atoms, 192 k-points, light settings) on 4 vCPUs (Intel Xeon), summing to 9.4 min.", "r²SCAN single point, 4 runs (12 atoms, 200 k-points, spin-polarised, light settings): 7 to 9 s each on 16 vCPUs, summing to 32 s.", "r²SCAN single point with band energies (6 atoms, 1,152 k-points, bands at 247 k-points, spin-polarised): 9 s on 16 vCPUs (AMD EPYC).", "Together these used 1.8 vCPU-hours."]}}